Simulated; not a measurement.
{"material": "amorphous Hf₆₀Y₄₀ oxide", "nominal_atomic_percent": {"Hf": 21.43, "O": 64.29, "Y": 14.29}, "how_its_cells_were_made": "The learned potential PET-MAD-S 1.6 cooled 6 melts of about 98 atoms (starting temperature 4200 to 4500 K) at 93 to 890 K/ps, with its pressure corrected to DFT's, to 45% of their starting temperature, and then to 300 K in a few ps. VASP, in r²SCAN+rVV10 without spin, then relaxed each glass's atoms and volume at 0 K. Springs kept the hot anions from pairing. So fast a quench leaves more disorder than a real glass has, and the composition may really crystallise or unmix.", "cell": "Number 3 of 6. One cell's values scatter about the glass's.", "atoms_in_the_cell": {"Hf": 21, "O": 63, "Y": 14}, "structure": {"method": "A learned potential's quench, last relaxed in r²SCAN+rVV10 by our DFT code.", "cubic_cell_side_angstrom": 10.896, "positions_angstrom": {"Hf": [[4.35, 9.39, 6.75], [1.96, 1.17, 7.63], [10.37, 9.08, 5.99], [7.51, 1.72, 10.78], [0.24, 8.66, 2.9], [7.39, 9.57, 5.41], [10.72, 1.08, 4.95], [10.21, 10.59, 9.0], [3.12, 8.43, 1.2], [0.74, 3.18, 2.72], [5.03, 7.15, 9.81], [9.61, 8.36, 0.31], [0.61, 3.9, 6.45], [7.02, 9.4, 8.86], [2.06, 8.47, 8.84], [6.68, 5.73, 2.05], [5.08, 3.27, 8.42], [4.53, 7.83, 3.87], [4.31, 2.94, 1.35], [10.04, 5.41, 0.86], [5.33, 1.81, 5.63]], "O": [[0.1, 8.47, 9.46], [0.91, 0.94, 9.44], [0.25, 10.78, 7.14], [6.6, 10.36, 3.87], [4.95, 9.12, 8.87], [6.13, 1.84, 7.47], [6.16, 5.96, 0.07], [3.99, 3.51, 10.37], [9.9, 2.35, 3.65], [1.5, 5.55, 7.55], [6.31, 2.67, 1.27], [4.57, 5.37, 8.63], [1.57, 1.92, 5.79], [6.82, 4.59, 7.38], [1.59, 4.52, 4.83], [6.38, 0.22, 10.04], [3.18, 8.84, 5.07], [2.62, 3.64, 2.27], [0.76, 8.03, 7.12], [8.6, 6.56, 1.68], [1.41, 3.12, 8.22], [7.71, 4.66, 3.42], [0.3, 7.4, 1.29], [9.08, 10.71, 5.43], [4.08, 6.14, 5.03], [10.08, 2.44, 6.37], [8.99, 1.34, 9.24], [1.79, 9.71, 2.18], [7.2, 2.22, 5.13], [6.7, 3.17, 9.56], [4.0, 0.3, 5.84], [2.78, 10.15, 7.98], [4.49, 3.54, 6.26], [2.44, 9.66, 10.51], [6.34, 10.17, 7.0], [0.21, 7.48, 4.49], [0.51, 10.03, 4.54], [3.52, 1.07, 0.95], [4.34, 9.48, 2.62], [10.6, 4.93, 2.7], [4.46, 2.05, 3.72], [9.43, 4.29, 8.39], [9.32, 9.06, 2.31], [5.0, 8.48, 0.45], [5.02, 4.68, 2.46], [8.87, 3.85, 0.25], [6.66, 7.29, 8.53], [3.72, 1.69, 8.48], [6.31, 7.47, 2.91], [10.31, 10.31, 0.11], [7.76, 8.96, 10.69], [0.49, 5.08, 10.22], [10.13, 5.38, 6.1], [9.23, 6.6, 10.1], [2.95, 7.08, 10.21], [5.72, 8.14, 5.64], [3.06, 7.11, 2.67], [8.86, 9.42, 7.94], [8.69, 7.99, 5.42], [1.27, 1.26, 3.2], [3.47, 7.59, 7.47], [7.91, 0.71, 1.54], [0.41, 2.59, 0.89]], "Y": [[2.01, 6.79, 5.71], [10.43, 6.33, 8.26], [2.48, 4.88, 9.46], [1.26, 0.51, 0.81], [8.09, 2.78, 7.18], [6.78, 9.61, 1.82], [4.17, 0.09, 9.92], [10.58, 2.96, 9.72], [3.67, 4.18, 4.16], [7.62, 5.17, 9.46], [3.09, 0.08, 3.76], [9.31, 6.02, 4.23], [5.47, 6.13, 6.75], [7.75, 2.4, 3.09]]}}, "density": {"method": "The volume that VASP's r²SCAN+rVV10 gave after the learned potential's quench.", "known_error": "It was 4% from the measured density (root mean square) in 45 oxide glasses and dense films.", "g_per_cm3": 7.7}, "thermal_conductivity": {"method": "Calculated by the harmonic theory of Allen and Feldman, in r²SCAN+rVV10 without spin, by our plane-wave PAW DFT code. That relaxed the cell's atoms again at its volume, to 0.003 eV/Å, and found its force constants by perturbation theory, at 500 eV and Γ. They were interpolated to 4×4×4 wavevectors, with the long-ranged forces of the Born charges. A mode's diffusivity sums its couplings to the others by the heat flux, and we gave that sum's delta function a Gaussian's standard deviation of 1.1 meV, which is four spacings of the lower half of the modes. The modes have Bose–Einstein statistics, and the structure is frozen at every temperature. Anharmonicity, the long free paths of sound waves, any electrons' heat and a film's interfaces are left out.", "known_error": "It usually reads low, and it failed its check on films. For about 55 bulk oxide glasses at room temperature, it gave a median 0.8 of the measured value, and 0.65 to 1.1 for eight in ten. About a quarter of those were measured as diffusivities, which we multiplied by our own heat capacities. For 19 oxide and nitride films the median was 0.8 too, but that range was 0.5 to 1.6, and it predicted the changes between one laboratory's films no better than assuming none. In–Zn and In–Ga–Zn oxides read 0.45 to 0.75, and no oxide of Hf or Zr could be checked. Other temperatures are nearly unchecked, and the cold values can be much lower still, as Si₃N₄'s was at 100 K.", "at_300_k_w_per_m_k": 0.808, "along_x_y_and_z_at_300_k_w_per_m_k": [0.799, 0.777, 0.849], "by_temperature_w_per_m_k": {"100 K": 0.415, "150 K": 0.567, "200 K": 0.677, "250 K": 0.754, "300 K": 0.808, "400 K": 0.874, "500 K": 0.91, "600 K": 0.932}}, "dielectric_response": {"method": "Perturbation theory in r²SCAN+rVV10 by our DFT code, on a shifted 2×2×2 mesh, with the ions' part from the harmonic modes at Γ. One soft mode can dominate that part in a cell.", "known_error": "These weren't themselves checked against measurements. In 356 oxide cells both constants were a median 2% above those of a method in VASP, whose static constant erred by about 25% against measured oxides. That one was 1.6 to 1.8 times too high for five of nine films with much La or Zr, and only 0.4 to 0.6 of the four highest measured constants, those of Nb₂O₅, SrTa₂O₆, LaLuO₃ and a bismuth borate.", "electronic_dielectric_constant": 4.15, "static_dielectric_constant": 19.4, "mean_born_charges_e": {"Hf": 4.79, "O": -2.45, "Y": 3.87}}, "notes_on_the_results": {"remarks": ["3 of the 6 melts showed Bragg peaks at first, and ended amorphous only when cooled again, faster."]}, "run_times": ["r²SCAN+rVV10 relaxation, perturbation theory with a field and Allen–Feldman sums in our DFT code (98 atoms): 788 s on 16 vCPUs (AMD EPYC)."]}